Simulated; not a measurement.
{"formula": "SeS", "space_group": "P2_12_12_1", "property": "relaxed structure and formation energy", "method": {"name": "r²SCAN+rVV10", "program": "dft", "known_error": "On crystals of molecules or chains in our tests, it missed measured formation enthalpies by 0.07 eV per atom and volumes by 3% on average. Its competing phases and elements may have used one too. Put on one zero, their energies agreed within 0.13 meV per atom in nine of ten, but about one magnetic run in fifty ended in another state."}, "notes": ["The hull is built from a list of measured and predicted phases of these elements, in the same method. Most of those were relaxed by a learned potential and then loosely by DFT, which in a few left the potential's cell as it was.", "A label such as Se1 counts that element's sites, in the structure's order.", "The formation energy is relative to trigonal Se and orthorhombic S₈.", "The gap in r²SCAN+rVV10 is typically 20 to 30% too narrow, by our tests."], "caution": "Some of these results are doubtful; see the notes after them.", "structure": {"cell": {"a": 7.356, "b": 6.777, "c": 8.402}, "sites": [["Se", "4a", -0.0025, 0.1759, 0.0736], ["Se", "4a", 0.3114, 0.7745, 0.1034], ["S", "4a", 0.2485, 0.5708, 0.3108], ["S", "4a", 0.2463, 0.0648, 0.2009]], "relaxed_in": "r²SCAN+rVV10", "before_relaxation": {"source": "a calculated one from the Alexandria database", "space_group": "P2_12_12_1", "cell": {"a": 8.071, "b": 8.383, "c": 9.052}, "sites": [["Se", "4a", 0.0384, 0.2054, 0.0792], ["Se", "4a", 0.2013, 0.8109, 0.0841], ["S", "4a", 0.189, 0.6646, 0.2877], ["S", "4a", 0.2457, 0.0587, 0.1659]]}}, "values": {"formation_energy_eV_per_atom": 0.056, "energy_above_hull_meV_per_atom": 56, "cohesive_energy_eV_per_atom": 2.83, "band_gap_eV": 1.41, "gap_is_direct": false, "least_direct_gap_eV": 1.51, "density_g_per_cm3": 3.52, "volume_Å3_per_atom": 26.18, "magnetic_order": "none", "dimensions_of_bonding": 1, "is_polar": false, "nearest_neighbours_Å": {"Se–S": 2.17}, "neighbours": {"Se1": "2 S at 2.17 and 2.25 Å (111° apart)", "Se2": "2 S at 2.18 and 2.27 Å (102° apart)", "S1": "2 Se at 2.17 and 2.27 Å (108° apart)", "S2": "2 Se at 2.18 and 2.25 Å (108° apart)"}, "lowest_mixture_of_other_formulas": [{"formula": "S", "share_of_atoms": 0.5}, {"formula": "Se", "share_of_atoms": 0.5}], "energy_above_that_mixture_meV_per_atom": 56}, "measured": ["Measured on SeS (phase not stated): density 3.056 g/cm³ (273 K).", "Measured on Se4S4 (phase not stated): density 3.2 g/cm³."], "notes_on_the_results": {"notes": ["DFT reaches this structure both by itself and after a learned potential has taken the relaxation's first steps. No distortion of lower symmetry was looked for, except any that an order of spins or orbitals brings, so the crystal may be unstable against one.", "The crystal's relaxation moved far from the starting structure.", "The strongest bonds, judged by their lengths, form chains, and the shortest contact between those is Se–S at 3.36 Å.", "Another structure of this formula, one built by analogy with a form of TeSe, in space group P1, lies 14 meV per atom below the crystal. That structure has a formation energy of 0.042 eV per atom and 25.7 Å³ per atom, and is listed with 6 atoms in its primitive cell. On its own mesh of k-points, that structure's gap is 1.6 eV in r²SCAN+rVV10.", "No moments survive from a start with parallel spins.", "The band gap is indirect, from a point near k = (0.44, 0, 0) to Γ. The least direct gap lies at Γ. Here k is in the reciprocal axes of the conventional cell."]}, "run_times": {"relaxation_and_ground_state": ["The learned potential PET-MAD, first guess at the structure, which DFT may not use (16 atoms): 13 s on 4 vCPUs (AMD EPYC).", "r²SCAN+rVV10 single point (16 atoms, 3×3×3 k-mesh, spin-polarised): 29 s on 4 vCPUs (AMD EPYC).", "r²SCAN+rVV10 single point (16 atoms, 3×3×3 k-mesh, spin-polarised): 12 s on 16 vCPUs (AMD EPYC).", "r²SCAN+rVV10 relaxation, 6 runs (16 atoms): from 8 s (3×3×3 k-mesh, 2 steps) to 37 s (3×3×3 k-mesh, 17 steps) on 16 vCPUs (AMD EPYC), summing to 2.0 min.", "r²SCAN+rVV10 single point with band energies (16 atoms, 24 k-points, bands at 54 k-points): 15 s on 16 vCPUs (AMD EPYC).", "r²SCAN+rVV10 single point with band energies, 2 runs (16 atoms, 24 k-points): 17 s (bands at 12 k-points) and 25 s (bands at 16 k-points) on 4 vCPUs (AMD EPYC).", "Together these used 46 vCPU-minutes."]}}